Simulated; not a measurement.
{"formula": "HfZr2N3", "space_group": "P-3m1", "property": "electron–phonon coupling and superconductivity", "method": {"name": "Harmonic phonons and their coupling to the electrons by linear response in r²SCAN, without spin–orbit coupling, and then the isotropic Eliashberg equations, with an assumed μ* of 0.13, the conventional value (arXiv:cond-mat/9604124), which we take at the phonons' root mean square energy", "program": "dft", "known_error": "In our tests on 39 superconductors it gave 0.3 to 5.5 times the measured transition temperature, and typically 1.3 times, on 20 its λ was typically 1.5 times the value inferred from experiment, and a few metals that hardly superconduct, or don't, got transitions of up to 12 K."}, "notes": ["The mesh of phonons stands for a supercell 14 Å wide. The electrons' smearing of 0.4 eV, with which the phonons were calculated, can hide a weak charge-density wave. For the sums over the Fermi surface, the phonons and their coupling were interpolated onto a much denser mesh.", "Our own script gets the gap at 0 K, which is Δ and not 2Δ, from the isotropic transition by Mitrović's fit, the coherence length from that gap, and the penetration depth from λ and the plasma energy, as means over directions for a crystal without defects."], "caution": "Some of these results are doubtful; see the notes after them.", "structure": {"cell": {"a": 3.227, "c": 7.921}, "sites": [["Hf", "1a", 0, 0, 0], ["Zr", "2d", "1/3", "2/3", 0.3346], ["N", "1b", 0, 0, 0.5], ["N", "2d", "1/3", "2/3", 0.8406]], "relaxed_in": "r²SCAN", "starting_structure": "a calculated one from the Open Quantum Materials Database"}, "values": {"electron_phonon_coupling_lambda": 0.86, "lambda_by_the_element_that_moves": {"Hf": 0.2, "Zr": 0.4, "N": 0.27}, "three_lowest_branches_share_of_lambda_percent": 26, "most_strongly_coupled_share_of_the_zone_that_gives_half_of_lambda_percent": 44, "superconducting_temperature_K": 13, "superconducting_temperature_at_other_mu_star_K": {"0.10": 16, "0.16": 10}, "superconducting_temperature_anisotropic_K": 14, "superconducting_temperature_by_mcmillans_formula_K": 14, "superconducting_temperature_by_allen_and_dynes_formula_K": 15, "superconducting_gap_meV": 2.1, "gap_spread_percent": 45, "london_penetration_depth_nm": 33, "coherence_length_nm": 52, "sommerfeld_coefficient_with_phonon_enhancement_mJ_per_K2_per_mol_of_formula_units": 8.3, "states_of_both_spins_at_fermi_level_per_eV_per_atom": 0.32, "plasma_energy_eV": 8.2, "root_mean_square_fermi_speed_1e6_m_per_s": 0.98, "coupling_weighted_logarithmic_mean_phonon_energy_meV": 27, "coupling_weighted_root_mean_square_phonon_energy_meV": 37, "lambda_times_mean_square_phonon_energy_meV2": 1200, "phonon_energy_below_which_half_of_lambda_lies_meV": 23, "highest_phonon_energy_meV": 65}, "ground_state": {"method": "r²SCAN", "program": "dft", "energy_above_hull_meV_per_atom": 40, "magnetic_order": "none"}, "notes_on_the_results": {"notes": ["The anisotropic transition temperature is from equations that let the gap vary over the Fermi surface, and follow the density of states away from the Fermi level. At a quarter of that temperature, the middle 90% of the states at the Fermi level have gaps of 1.58 to 2.55 meV, a spread of 45% of their mean.", "With an eighth of the points on the mesh for the Fermi surface, λ comes out 2% lower, and the transition 0.4 K lower. The full mesh's density of states is within 3% of the converged one. The phonons' own mesh wasn't refined. At q = (0, 0, 0.5) and q = (0.5, 0, 0.5) in the reciprocal axes of the cell that is given, where a distortion would double the primitive cell, the phonons are merely interpolated, so an instability there could be missed."]}, "run_times": {"this_property": ["r²SCAN single point, 2 runs (6 atoms): 3 s (144 k-points) and 5 s (1,125 k-points) on 4 vCPUs (AMD EPYC).", "r²SCAN relaxation (6 atoms, 576 k-points, 5 steps): 17 s on 4 vCPUs (Intel Xeon).", "r²SCAN DFPT electron–phonon coupling with its ground state, Boltzmann resistivity and Eliashberg equations (6 atoms, 288 k-points, 36-point q-mesh, 7,776-point fine k- and q-mesh): 54 min on 60 vCPUs (Intel Xeon).", "Together these used 54 vCPU-hours."]}}